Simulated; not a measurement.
{"formula": "Sb2O3", "space_group": "Pccn", "property": "point defect", "of": {"defect": "Al on Sb's site"}, "method": {"name": "DD-RSH-CAM supercell at one k-point, with the atoms held where r²SCAN left them after a search in PBEsol, and corrected for its size", "program": "VASP 6.6.1, with our DFT code for the band gap and the permittivities, and pydefect 0.10.1 for the correction"}, "notes": ["VASP then ran DD-RSH-CAM on four of the defect's structures and on the perfect cell, with the atoms held. Those are the states that were stable in r²SCAN or might become so, and the hybrid hasn't tested any other charge. The valence-band top is the perfect cell's highest level, moved by r²SCAN's step from its k-point to the true top, and the gap of 3.9 eV is DD-RSH-CAM's by our DFT code. These values leave out spin–orbit coupling, which hardly changes the ground state's gap. DD-RSH-CAM's share of exact exchange falls from 100% at short range to 21% at long range, which is the inverse of the crystal's electronic permittivity, and is half way between at 0.4 Å.", "Only the nearest neighbours are listed, so longer bonds may be left out.", "In our tests on nine oxides of Zn, Cd or main-group metals, DD-RSH-CAM's gap was always wider than the measured one, by 0.7 eV on average. So this gap may be too wide, and levels may lie nearer one edge or both than is given.", "The remaining notes are on the crystal's structure and ground state.", "The gap in r²SCAN is typically 20 to 30% too narrow, by our tests."], "caution": "Some of these results are doubtful; see the notes after them.", "values": {"host_band_gap_eV": 3.85, "stable_charges": [0, -2], "further_charges_may_be_stable": true, "transition_levels": [{"charges": "0/-2", "above_valence_band_eV": 3.23, "below_conduction_band_eV": 0.62}]}, "structure": {"cell": {"a": 5.029, "b": 12.519, "c": 5.438}, "sites": [["Sb", "8e", 0.0465, 0.1274, 0.1786], ["O", "4c", 0.25, 0.25, 0.0247], ["O", "8e", 0.152, 0.0592, 0.8567]], "relaxed_in": "r²SCAN", "starting_structure": "a measured one from the Crystallography Open Database"}, "ground_state": {"method": "r²SCAN", "program": "our DFT code", "energy_above_hull_meV_per_atom": 0, "magnetic_order": "none"}, "notes_on_the_results": {"notes": ["Charges from 0 to −2 were calculated, in a supercell of 80 atoms whose images lie 10.9 Å apart. There, at one mean-value k-point, away from Γ, VASP relaxed eight defect structures with PBEsol, and then, with r²SCAN, the best at each charge that the defect held. A relaxation stops, often at its first step in the second functional, once it is predicted to gain under 4 meV more in the first or 8 meV in the second, and that gain is counted. One that runs out of steps may have up to 50 meV left. The size correction (after Kumagai and Oba) uses a static permittivity taken as 13 to over 200 by axis. In our DFT code's perturbation theory with r²SCAN a polar vibration is too near zero in frequency to fix the permittivity, and that vibration is taken as real and very soft.", "As the Fermi level rises through the gap, the defect's charge goes from 0 to −2. (0/−2) lies 3.23 eV above the valence-band top and 0.62 eV below the conduction-band bottom. It takes more than one electron at once (negative U), and there the charge −1 lies 0.52 eV higher. No positive state was found to be stable in the gap.", "Counting from the valence-band top, the study from r²SCAN's energies, in HSE06's gap of 3.2 eV, has (0/−2) at 2.67 eV. That puts (0/−2) 0.52 eV below HSE06's conduction-band bottom.", "At a charge of −2, it has 4 O at 1.79 to 2.05 Å, where Sb had 3 O at 1.99 to 2.03 Å, and lies 0.3 Å off the site, and one Sb atom has moved 1.1 Å towards the defect's site. At a charge of 0, it has 4 O at 1.76 to 1.89 Å, where Sb had 3 O at 1.99 to 2.03 Å, and lies 0.7 Å off the site, and one O atom has moved 1.1 Å towards the defect's site.", "At a charge of −2, DD-RSH-CAM leaves a force of 1.4 eV/Å, net of any in the perfect cell, on an atom, so that state might gain up to some tenths of an eV by relaxing.", "No run was made at a positive charge, since the search stops where PBEsol shows no level of the defect's own for more holes, so such a state isn't ruled out.", "Another form of this crystal is 2 meV per atom lower, so this one may be unstable to a distortion that this supercell can't hold."], "on_the_method": {"known_error": "This sort of defect wasn't checked systematically, but donors' levels deeper than 0.1 eV were 0.4 eV from measured ones on average, and anion vacancies' 0.2 eV."}}, "run_times": {"this_property": ["Our DFT code, r²SCAN DFPT permittivity and Born charges with their ground state (20 atoms, 48 k-points, further k-points of its own for the field's response): 29 s on 16 vCPUs (AMD EPYC).", "Our DFT code, RPA@r²SCAN dielectric matrix at one q-point with its ground state (20 atoms, 4 k-points, 1,428 empty bands, 150 eV screening cutoff): 82 s on 16 vCPUs (AMD EPYC).", "Our DFT code, DD-RSH-CAM single point (20 atoms, 36 k-points): 1.9 min on 16 vCPUs (AMD EPYC).", "Our DFT code, r²SCAN single point, 2 runs (20 atoms): 15 s (36 k-points) and 28 s (120 k-points) on 4 vCPUs (AMD EPYC).", "Our DFT code, HSE06 single point (20 atoms, 36 k-points): 77 s on 16 vCPUs (AMD EPYC).", "Our DFT code, r²SCAN single point with band energies (20 atoms, 64 k-points, bands at 4 k-points): 23 s on 4 vCPUs (AMD EPYC).", "Our DFT code, r²SCAN DFPT Γ-point phonons, permittivity and Born charges with their ground state (20 atoms, 48 k-points, further k-points of its own for the field's response): 67 s on 16 vCPUs (AMD EPYC).", "Our DFT code, r²SCAN DFPT Γ-point phonons with their ground state (20 atoms, 160 k-points): 1.9 min on 16 vCPUs (AMD EPYC).", "pydefect, finite-size charge corrections, 20 runs: 3 to 12 s each on 4 vCPUs, summing to 1.7 min.", "Its runs, timed or not, include those on the perfect crystal, and the semilocal search for the defect's structures."]}}